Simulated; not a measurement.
{"formula": "TiNb5Pt2", "space_group": "P-4m2", "property": "plasma frequency and Fermi velocity", "method": {"name": "r²SCAN", "program": "The DFT code and BoltzTraP2 26.3.1", "known_error": "In our tests on 28 metals, its plasma frequencies missed the measured ones by 13% in the median and were mostly too high, most of all in the magnets Fe and FeSn, at 1.7 and 2.6 times the measured."}, "notes": ["BoltzTraP2 interpolated the bands from 945 irreducible k-points. The sums over the Fermi surface are at 300 K, without spin–orbit coupling. The plasma frequency is Drude's, unscreened. All electrons are taken to have one mean free path λ, which isn't calculated. Correlations that make electrons heavier are left out."], "structure": {"cell": {"a": 5.152, "c": 5.137}, "sites": [["Ti", "1a", 0, 0, 0], ["Nb", "1d", 0, 0, 0.5], ["Nb", "4k", 0.2496, 0.5, 0.2516], ["Pt", "2g", 0, 0.5, 0.7593]], "relaxed_in": "r²SCAN", "starting_structure": "a calculated one from the Open Quantum Materials Database"}, "values": {"plasma_frequency_eV": 2.71, "rms_fermi_velocity_1e5_m_per_s": 2.38, "resistivity_times_mean_free_path_1e-16_ohm_m2": 18.2, "lowest_plasma_frequency_eV": 2.69, "highest_plasma_frequency_eV": 2.72, "resistivity_times_mean_free_path_along_best_axis_1e-16_ohm_m2": 18.0, "resistivity_times_mean_free_path_along_worst_axis_1e-16_ohm_m2": 18.6}, "ground_state": {"method": "r²SCAN", "program": "dft", "energy_above_hull_meV_per_atom": 0, "magnetic_order": "none"}, "notes_on_the_results": {"notes": ["The plasma frequency is 2.72 eV in the ab plane and 2.69 along c, with a root mean square of 2.71. On their own k-mesh, these sums have 0.84 states per eV and atom at the Fermi level.", "The resistivity times λ is 18.0 × 10⁻¹⁶ Ω m² in the ab plane and 18.6 along c, with a harmonic mean of 18.2."]}, "run_times": {"this_property": ["r²SCAN single point with band energies, 2 runs (8 atoms, 320 k-points): 37 s (bands at 70 k-points) and 47 s (bands at 150 k-points) on 4 vCPUs (AMD EPYC).", "r²SCAN single point with band energies, 5 runs (8 atoms, 320 k-points): from 19 s (bands at 360 k-points) to 51 s (bands at 945 k-points) on 16 vCPUs (AMD EPYC), summing to 2.1 min.", "BoltzTraP2, band interpolation and Boltzmann transport, 4 runs (8 atoms, 8 bands): from 5 s (70 irreducible k-points) to 12 s (945 irreducible k-points) on 4 vCPUs (AMD EPYC), summing to 29 s.", "Together these used 42 vCPU-minutes."]}}